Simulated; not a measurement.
{"formula": "Ac2Au3Al4Sn", "space_group": "P-4m2", "property": "relaxed structure and formation energy", "method": {"name": "r²SCAN", "program": "our DFT code", "known_error": "On alloys and other crystals with few anions or none in our tests, it missed measured formation enthalpies by 0.05 eV per atom and volumes by 1.5% on average."}, "notes": ["A learned potential took the relaxation's first steps, and DFT finished it. No distortion of lower symmetry was looked for, except any that an order of spins or orbitals brings, so the crystal may be unstable against one.", "The values with spin–orbit coupling rest on a further run, with no atom moved. All the others leave it out. In our tests on six compounds, our DFT code and VASP differed by 0.01 eV per atom on average in the coupling's effect on the formation energy.", "The hull is built from a list of measured and predicted phases of these elements, in the same method. Most of those were relaxed by a learned potential and then loosely by DFT, which in a few left the potential's cell as it was.", "In our tests the cohesive energies of 22 transition metals missed by 0.4 eV per atom on average, and a compound carries its elements' errors in proportion.", "The states at the Fermi level are averaged over about 0.1 eV.", "A label such as Au1 counts that element's sites, in the structure's order.", "The formation energy is relative to fcc Ac, fcc Au, fcc Al and grey Sn.", "Our list of phases has no other structure of this formula, so none was compared.", "r²SCAN puts grey tin, the reference for Sn, about 0.1 eV per atom too far below white tin, the metal (against the real difference in Mehl et al., arXiv:2010.07168). So a metal's formation energy can be about 0.1 eV too high for each Sn atom, as our fit to measured intermetallics also finds, with a wide scatter. That changes its energy above the hull only where elemental Sn is a competing phase.", "Actinium has no stable isotope, so this crystal is radioactive."], "structure": {"cell": {"a": 4.552, "c": 10.817}, "sites": [["Ac", "2g", 0, 0.5, 0.2559], ["Au", "1a", 0, 0, 0], ["Au", "2g", 0, 0.5, 0.6226], ["Al", "1c", 0.5, 0.5, 0.5], ["Al", "1d", 0, 0, 0.5], ["Al", "2g", 0, 0.5, 0.8577], ["Sn", "1b", 0.5, 0.5, 0]], "relaxed_in": "r²SCAN", "before_relaxation": {"source": "a calculated one from the Alexandria database", "space_group": "P-4m2", "cell": {"a": 4.537, "c": 11.025}, "sites": [["Ac", "2g", 0, 0.5, 0.2562], ["Au", "1a", 0, 0, 0], ["Au", "2g", 0, 0.5, 0.6233], ["Al", "1c", 0.5, 0.5, 0.5], ["Al", "1d", 0, 0, 0.5], ["Al", "2g", 0, 0.5, 0.8549], ["Sn", "1b", 0.5, 0.5, 0]]}}, "values": {"formation_energy_eV_per_atom": -0.734, "energy_above_hull_meV_per_atom": 3, "cohesive_energy_eV_per_atom": 4.23, "band_gap_eV": 0.0, "states_at_fermi_level_per_eV_per_atom": 0.34, "unenhanced_sommerfeld_coefficient_mJ_per_K2_per_mol_of_atoms": 0.81, "density_g_per_cm3": 9.42, "volume_Å3_per_atom": 22.42, "magnetic_order": "none", "formation_energy_with_spin_orbit_eV_per_atom": -0.758, "band_gap_with_spin_orbit_eV": 0.0, "states_at_fermi_level_with_spin_orbit_per_eV_per_atom": 0.37, "dimensions_of_bonding": 3, "is_polar": false, "nearest_neighbours_Å": {"Au–Al": 2.54, "Al–Sn": 2.75, "Ac–Al": 3.45}, "neighbours": {"Ac": "8 Al (4 at 3.45 and 4 at 3.49 Å), 6 Au (4 at 3.48 and 2 at 3.58 Å) and 2 Sn at 3.58 Å", "Au1": "4 Al at 2.75 Å, 4 Sn at 3.22 Å and 4 Ac at 3.58 Å [distorted cuboctahedron]", "Au2": "5 Al (1 at 2.54 and 4 at 2.63 Å) and 4 Ac at 3.48 Å", "Al1 and Al2": "4 Au at 2.63 Å, 4 Al at 3.22 Å and 4 Ac at 3.49 Å", "Al3": "3 Au (1 at 2.54 and 2 at 2.75 Å), 2 Sn at 2.75 Å and 4 Ac at 3.45 Å", "Sn": "4 Al at 2.75 Å, 4 Au at 3.22 Å and 4 Ac at 3.58 Å [distorted cuboctahedron]"}, "lowest_mixture_of_other_formulas": [{"formula": "AcAuAl3", "space_group": "I4mm", "share_of_atoms": 0.333, "formation_energy_eV_per_atom": -0.673, "structure_is_by_analogy": true}, {"formula": "AcAuSn", "space_group": "P6_3mc", "share_of_atoms": 0.3, "formation_energy_eV_per_atom": -0.935, "structure_is_by_analogy": true}, {"formula": "AuAl2", "space_group": "Fm-3m", "share_of_atoms": 0.2, "formation_energy_eV_per_atom": -0.483, "structure_is_from": "the Materials Project"}, {"formula": "AcAu2Al2", "space_group": "I4/mmm", "share_of_atoms": 0.167, "formation_energy_eV_per_atom": -0.809, "structure_is_from": "Alexandria"}], "energy_above_that_mixture_meV_per_atom": 3}, "notes_on_the_results": {"notes": ["No lower state came from starting with parallel spins."]}, "run_times": {"relaxation_and_ground_state": ["The learned potential PET-MAD, first guess at the structure, which DFT may not use (10 atoms): 9 s on 4 vCPUs (AMD EPYC).", "Our DFT code, r²SCAN single point, 5 runs (10 atoms): from 24 s (144 k-points, light settings) to 58 s (384 k-points) on 4 vCPUs (Intel Xeon), summing to 3.6 min.", "Our DFT code, r²SCAN relaxation (10 atoms, 192 k-points, 5 steps): 60 s on 16 vCPUs (Intel Xeon).", "Our DFT code, r²SCAN single point with band energies (10 atoms, 196 k-points, bands at 121 k-points): 37 s on 16 vCPUs (Intel Xeon).", "Our DFT code, r²SCAN single point with density of states (10 atoms, 147 k-points, 1,176-point k-mesh for the density of states): 20 s on 16 vCPUs (Intel Xeon).", "Our DFT code, r²SCAN+SOC single point with density of states (10 atoms, 147 k-points, 1,176-point k-mesh for the density of states): 3.9 min on 16 vCPUs (Intel Xeon).", "Together these used 1.8 vCPU-hours."]}}